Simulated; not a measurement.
{"formula": "ZnCrSnF6", "space_group": "Cc", "property": "Bader charges", "method": {"name": "r²SCAN+U (U = 1 eV on Cr), with Bader's analysis of the density", "program": "our DFT code", "known_error": "In our tests on over 100 crystals, our DFT code's and VASP's mean charges of an element differed by 0.01 e in the median, and by about 0.3 e at most, in perchlorates, where our DFT code's match a calculation with all the electrons."}, "notes": ["A Bader charge is not an oxidation state: in a salt it's usually smaller, and in an alloy it also counts how the atoms share the space.", "Our own script averages the atoms' charges, and gives any maximum of the density on a bond between two like atoms of a non-metal or metalloid to those atoms.", "The values leave out spin–orbit coupling.", "The remaining notes are on the crystal's structure and ground state.", "In our tests on five chlorides and bromides, the gap in r²SCAN with a U was up to 1.5 eV too narrow. We have tested no fluoride, whose gap may be several eV too narrow.", "r²SCAN+U can choose the wrong magnetic order, or give one to a crystal that really has none.", "With a U, an order of the d orbitals can distort a crystal far more than it really does."], "caution": "The crystal's structure or ground state is in some doubt; see the notes after the results.", "values": {"mean_charges_e": {"Zn": 1.5, "Cr": 1.58, "Sn": 1.66, "F": -0.79}, "mean_basin_volumes_Å3": {"Zn": 9.9, "Cr": 12.5, "Sn": 22.2, "F": 15.5}}, "structure": {"cell": {"a": 5.248, "b": 10.668, "c": 9.933, "beta": 94.32}, "sites": [["Zn", "4a", 0, 0.1371, 0], ["Cr", "4a", 0.016, 0.1646, 0.4784], ["Sn", "4a", 0.0187, 0.496, 0.2301], ["F", "4a", 0.172, 0.0091, 0.4158], ["F", "4a", 0.1947, 0.3692, 0.8655], ["F", "4a", 0.2281, 0.3589, 0.3506], ["F", "4a", 0.3374, 0.2167, 0.5781], ["F", "4a", 0.3414, 0.1951, 0.0593], ["F", "4a", 0.363, 0.4893, 0.6248]], "relaxed_in": "r²SCAN+U (U = 1 eV on Cr)", "starting_structure": "a calculated one from the Alexandria database"}, "ground_state": {"method": "r²SCAN+U", "program": "our DFT code", "energy_above_hull_meV_per_atom": 106, "magnetic_order": "ferromagnetic", "kind_of_order_is_decided_in_this_method": false}, "notes_on_the_results": {"notes": ["The remaining notes are on the crystal's structure and ground state.", "The crystal's relaxation moved far from the starting structure.", "The crystal's relaxation began in space group P-31c with 18 atoms in the primitive cell, and didn't keep that symmetry.", "The magnetic order is undecided, since the lowest states are too close to rank with confidence.", "The gap depends on the order: in r²SCAN+U and on the same k-points, another state, with opposed spins and no net moment, has a gap that is 0.13 eV wider."]}, "run_times": {"this_property": ["Our DFT code, r²SCAN+U single point with Bader charges (18 atoms, 144 k-points, spin-polarised): 66 s on 16 vCPUs (AMD EPYC)."]}}